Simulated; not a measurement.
{"material": "amorphous Si₇₇B₁₂Zr₁₁ oxide", "family": "silicate glasses and oxynitrides", "design": {"base": "Si", "second": "Zr", "second_percent": 11, "third": "B", "third_percent": 12, "fourth": null, "fourth_percent": 0, "nitrogen": 0}, "nominal_atomic_percent": {"B": 4.08, "O": 65.99, "Si": 26.19, "Zr": 3.74}, "method": "One cell of this glass, which learned potentials quenched from the melt and DFT then relaxed. One cell's values scatter about the glass's. Springs kept the hot anions from pairing. So fast a quench leaves more disorder than a real glass has, and the composition may really crystallise or unmix. VASP then calculated the cells in r²SCAN+rVV10 at one k-point, without spin. A cell counts as relaxed if no force is over 0.15 eV/Å. A learned potential proposes how the ions follow a strain or a field, and directions in which it slides are pinned. That can leave one cell's modulus a fifth too high. The moduli are Voigt's averages, an upper bound. Neighbours are counted within 1.32 times the cation's usual distance to its three nearest anions, and their means are over the cations. The mean bond length averages each kind of bond's median. The formation energy is from the elements' crystals and molecules, whose runs had their own cutoff and k-meshes, with no correction. The electrons' responses are plain r²SCAN's. The spectrum is of independent electrons on a finer mesh, with the empty bands raised by HSE06's shift. Tauc's line is fitted where α is 30,000 to 200,000 per cm, and no gap is given where it ends well below the cells' lowest transitions. The index is at 633 nm, from ε∞ in a finite field, with that spectrum's dispersion.", "check_against_measurements": {"summary": "Against measurements on dense films and bulk glasses of oxides and oxynitrides, this method's mean error, and its root-mean-square error in a change, were: density 1% low and 5% (45 cases); Young's modulus 18% low and 21% (29 cases); index 1% high and 3% (34 cases); dielectric constant κ 3% low and 37% (76 cases); Tauc gap 13% low and 23% (31 cases, and 1 with no value). Over amorphous materials of all sorts, they were 1% high and 2% for 50 bond lengths, and 1% high and 13% for 53 coordination numbers. No formation energy or thermal conductivity was compared.", "properties": {"density": {"bar": "met", "least_change_taken_as_resolved": "12%"}, "Young's modulus": {"bar": "missed, with an error in a change of 21% (23% among films), against a bar of 11% and 64% for predicting no change", "least_change_taken_as_resolved": "26%"}, "refractive index": {"bar": "missed, with an error in a change of 4.1% among films, against a bar of 3.5% and 19% for predicting no change", "least_change_taken_as_resolved": "7%"}, "dielectric constant κ": {"bar": "missed, with an error in a change of 37% (45% among films), against a bar of 15% and 90% for predicting no change", "least_change_taken_as_resolved": "45%"}, "Tauc gap": {"bar": "missed, with an error in a change of 23%, against a bar of 9% and 39% for predicting no change", "least_change_taken_as_resolved": "26%"}, "mean bond length": {"bar": "missed, with an error in a change of 2.7% among films, against a bar of 2% and 22% for predicting no change", "least_change_taken_as_resolved": "4%"}, "mean coordination number": {"bar": "missed, with an error in a change of 13% (15% among films), against a bar of 10% and 69% for predicting no change", "least_change_taken_as_resolved": "17%"}}}, "atoms_in_the_cell": {"B": 4, "O": 64, "Si": 26, "Zr": 3}, "density_g_per_cm3": 2.354, "youngs_modulus_gpa": 58.825, "mean_coordination": 3.97, "mean_bond_length_angstrom": 1.636, "formation_energy_ev_per_atom": -2.994, "static_dielectric_constant": 4.293, "refractive_index": 1.508, "tauc_gap_ev": 6.346, "bulk_modulus_gpa": 33.837, "shear_modulus_gpa": 24.303, "electronic_dielectric_constant": 2.246, "hse06_gap_between_levels_at_gamma_ev": 6.484, "failures": [], "structure_from_the_learned_potential": {"cubic_cell_side_angstrom": 11.386, "positions_angstrom": {"B": [[6.451, 4.681, 3.197], [11.255, 0.0, 10.86], [9.933, 4.78, 1.448], [8.433, 3.102, 0.306]], "O": [[7.067, 0.111, 5.319], [2.074, 9.909, 5.896], [2.869, 8.794, 10.238], [7.632, 2.436, 1.158], [0.355, 5.323, 7.192], [2.084, 2.165, 9.012], [3.694, 0.703, 1.109], [8.468, 8.092, 5.603], [0.009, 1.269, 10.354], [0.984, 7.221, 11.339], [9.681, 8.833, 0.855], [10.316, 10.555, 10.301], [6.057, 9.17, 4.302], [6.086, 6.937, 6.316], [6.909, 3.172, 8.745], [4.822, 7.666, 8.95], [5.614, 6.45, 11.176], [10.573, 4.01, 2.342], [6.569, 9.438, 6.845], [5.245, 10.017, 10.016], [8.674, 2.59, 10.463], [10.559, 7.662, 7.409], [11.023, 8.681, 4.816], [11.265, 3.594, 9.169], [0.986, 7.547, 2.633], [8.353, 1.264, 3.351], [9.849, 3.462, 6.953], [9.713, 7.98, 9.858], [9.611, 5.581, 8.664], [6.288, 5.561, 4.21], [3.152, 6.17, 10.296], [8.995, 4.35, 0.605], [1.375, 7.277, 8.702], [11.28, 1.417, 7.685], [8.71, 1.37, 8.116], [1.56, 7.065, 5.995], [6.237, 5.09, 1.911], [6.863, 3.423, 3.489], [0.615, 11.028, 0.522], [4.582, 10.825, 5.713], [1.315, 5.087, 1.486], [3.639, 9.902, 7.982], [6.28, 11.13, 0.693], [5.768, 1.22, 2.668], [4.486, 2.633, 8.037], [1.274, 4.357, 4.007], [1.637, 10.607, 3.184], [2.366, 3.424, 6.701], [5.496, 7.677, 2.172], [9.141, 7.785, 3.2], [3.971, 5.504, 5.429], [4.613, 10.145, 2.432], [1.288, 2.415, 2.179], [3.517, 8.266, 3.877], [5.116, 5.044, 8.972], [10.319, 6.225, 1.372], [9.076, 10.269, 4.193], [7.931, 7.511, 8.049], [2.852, 0.832, 6.941], [9.546, 1.089, 5.656], [5.981, 4.318, 6.595], [7.801, 6.995, 1.061], [6.835, 0.712, 9.744], [7.845, 9.742, 10.492]], "Si": [[5.069, 0.11, 1.7], [9.478, 8.724, 4.501], [9.179, 7.533, 1.646], [7.141, 2.066, 2.659], [8.527, 0.318, 4.649], [4.156, 9.124, 9.265], [0.838, 3.9, 2.528], [7.763, 1.931, 9.284], [5.565, 5.573, 5.654], [2.967, 2.26, 7.644], [9.382, 9.309, 10.71], [9.431, 7.192, 8.49], [9.834, 1.816, 7.054], [2.073, 7.375, 10.158], [4.713, 6.314, 9.849], [0.632, 6.99, 7.305], [6.237, 6.586, 1.263], [6.054, 10.25, 5.527], [5.599, 3.795, 8.074], [10.573, 4.466, 8.005], [3.244, 10.689, 6.622], [0.48, 2.08, 9.061], [4.881, 8.762, 3.229], [0.736, 6.601, 1.422], [7.253, 7.983, 6.658], [6.568, 10.733, 10.555]], "Zr": [[2.096, 5.04, 5.633], [1.84, 0.514, 1.801], [1.582, 8.896, 4.234]]}}, "structure_relaxed_by_dft": {"cubic_cell_side_angstrom": 11.346, "positions_angstrom": {"B": [[6.432, 4.684, 3.179], [11.222, 11.331, 10.816], [9.886, 4.765, 1.425], [8.394, 3.091, 0.286]], "O": [[7.055, 0.122, 5.295], [2.049, 9.861, 5.908], [2.853, 8.769, 10.211], [7.571, 2.449, 1.139], [0.345, 5.327, 7.16], [2.104, 2.147, 9.007], [3.68, 0.707, 1.088], [8.42, 8.072, 5.606], [0.023, 1.263, 10.335], [0.973, 7.188, 11.3], [9.676, 8.821, 0.887], [10.27, 10.518, 10.25], [6.051, 9.143, 4.287], [6.043, 6.923, 6.315], [6.906, 3.148, 8.703], [4.78, 7.646, 8.883], [5.614, 6.448, 11.101], [10.511, 3.986, 2.324], [6.525, 9.429, 6.84], [5.23, 9.96, 10.021], [8.664, 2.545, 10.419], [10.498, 7.654, 7.394], [10.975, 8.639, 4.818], [11.245, 3.592, 9.141], [0.984, 7.501, 2.639], [8.333, 1.26, 3.31], [9.827, 3.443, 6.918], [9.688, 7.925, 9.863], [9.562, 5.554, 8.632], [6.259, 5.575, 4.184], [3.14, 6.142, 10.251], [8.954, 4.343, 0.573], [1.37, 7.267, 8.663], [11.271, 1.413, 7.662], [8.698, 1.335, 8.064], [1.546, 7.065, 5.96], [6.22, 5.082, 1.887], [6.849, 3.429, 3.486], [0.632, 10.939, 0.506], [4.551, 10.797, 5.671], [1.305, 5.044, 1.481], [3.637, 9.923, 7.973], [6.275, 11.103, 0.712], [5.732, 1.234, 2.68], [4.488, 2.615, 7.986], [1.23, 4.328, 4.008], [1.648, 10.555, 3.204], [2.338, 3.442, 6.715], [5.477, 7.668, 2.135], [9.102, 7.72, 3.208], [3.947, 5.483, 5.414], [4.586, 10.12, 2.437], [1.266, 2.379, 2.181], [3.519, 8.218, 3.883], [5.107, 5.025, 8.913], [10.286, 6.202, 1.367], [9.037, 10.221, 4.147], [7.882, 7.505, 8.057], [2.822, 0.856, 6.883], [9.553, 1.074, 5.608], [5.984, 4.297, 6.543], [7.786, 6.982, 1.04], [6.823, 0.681, 9.693], [7.818, 9.681, 10.493]], "Si": [[5.051, 0.12, 1.704], [9.43, 8.679, 4.493], [9.157, 7.51, 1.648], [7.111, 2.075, 2.645], [8.511, 0.317, 4.61], [4.136, 9.106, 9.236], [0.808, 3.867, 2.524], [7.755, 1.899, 9.234], [5.544, 5.564, 5.628], [2.959, 2.261, 7.623], [9.361, 9.267, 10.695], [9.383, 7.167, 8.484], [9.829, 1.794, 7.013], [2.061, 7.35, 10.122], [4.698, 6.294, 9.788], [0.614, 6.997, 7.272], [6.223, 6.574, 1.234], [6.03, 10.23, 5.506], [5.604, 3.774, 8.024], [10.54, 4.451, 7.974], [3.222, 10.669, 6.597], [0.497, 2.075, 9.047], [4.87, 8.731, 3.218], [0.733, 6.562, 1.421], [7.206, 7.97, 6.662], [6.554, 10.685, 10.537]], "Zr": [[2.068, 5.033, 5.619], [1.83, 0.486, 1.796], [1.58, 8.837, 4.245]]}}, "run_times": ["melt and quench on the learned potential PET-MAD-S 1.6 (with VASP's single points, to correct its pressure), 6 runs (97 to 100 atoms): 3,748 to 6,854 s each on 4 vCPUs (Intel Xeon).", "r²SCAN+rVV10 relaxation in VASP, 6 runs (97 to 100 atoms): 265 to 784 s each on 16 vCPUs (AMD EPYC, Intel Xeon).", "r²SCAN response to a field in VASP, 4 runs (97 to 100 atoms): 851 to 1,855 s each on 16 vCPUs (AMD EPYC, Intel Xeon).", "r²SCAN response to a field in VASP (again, by damped steps, as the Born charges had missed their sum rule), 2 runs (97 to 100 atoms): 933 to 2,198 s each on 16 vCPUs (AMD EPYC, Intel Xeon).", "r²SCAN+rVV10 force constants in VASP, 4 runs (97 to 100 atoms): 381 to 684 s each on 16 vCPUs (AMD EPYC, Intel Xeon).", "r²SCAN+rVV10 elastic constants in VASP, 6 runs (97 to 100 atoms): 703 to 1,131 s each on 16 vCPUs (AMD EPYC, Intel Xeon).", "HSE06 levels in VASP, 4 runs (97 to 100 atoms): 120 to 154 s each on 16 vCPUs (AMD EPYC).", "r²SCAN optical spectrum in VASP, 4 runs (97 to 100 atoms): 404 to 888 s each on 16 vCPUs (AMD EPYC, Intel Xeon)."]}